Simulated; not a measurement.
{"formula": "NaCo3(HPO4)2(PO4)", "space_group": "C2/c", "property": "altermagnetism and spin splitting", "method": {"name": "r²SCAN+U (U = 2.3 eV on Co)", "program": "dft", "known_error": "Its classing of a given order agreed with a second analysis for all 137 antiferromagnets in our tests, and r²SCAN overstated the largest splitting by 40% in the one metal that we set against photoemission (Yang et al., arXiv:2405.12575)."}, "notes": ["These values belong to the calculated collinear order, which may well not be the real one, and another order would have others.", "The remaining notes are on the crystal's structure and ground state.", "In our tests on oxides, the gap in r²SCAN with a U missed measured ones by 0.5 eV on average, and was about as often too wide as too narrow.", "r²SCAN+U can choose the wrong magnetic order, or give one to a crystal that really has none."], "caution": "The crystal's structure or ground state is in some doubt; see the notes after the results.", "structure": {"cell": {"a": 11.87, "b": 12.093, "c": 6.539, "beta": 114.03}, "sites": [["Na", "4e", 0, 0.0445, 0.25], ["Co", "4e", 0, 0.7199, 0.25], ["Co", "8f", 0.2113, 0.1614, 0.6255], ["H", "8f", 0.1186, 0.4927, 0.8132], ["P", "4e", 0, 0.3156, 0.25], ["P", "8f", 0.2163, 0.1118, 0.1093], ["O", "8f", 0.0349, 0.2412, 0.4609], ["O", "8f", 0.108, 0.3911, 0.2683], ["O", "8f", 0.1426, 0.409, 0.8469], ["O", "8f", 0.1532, -0.0005, 0.5957], ["O", "8f", 0.1553, 0.1743, 0.8876], ["O", "8f", 0.215, 0.1792, 0.3048]], "relaxed_in": "r²SCAN+U (U = 2.3 eV on Co)", "starting_structure": "a calculated one from the Materials Project"}, "values": {"is_altermagnet": true, "largest_spin_moment_within_a_sphere_μB": 2.67, "wave_type": "d", "mean_splitting_in_the_top_1_eV_of_filled_states_eV": 0.017, "mean_splitting_in_the_bottom_1_eV_of_empty_states_eV": 0.001, "largest_splitting_in_those_filled_states_eV": 0.116, "is_clearly_below_other_sorts_of_order": false, "best_other_order_less_best_altermagnet_meV_per_magnetic_atom": 0.0}, "ground_state": {"method": "r²SCAN+U", "program": "dft", "energy_above_hull_meV_per_atom": 0, "magnetic_order": "antiferromagnetic", "kind_of_order_is_decided_in_this_method": false}, "notes_on_the_results": {"notes": ["In the calculated order, spins are parallel out to 3.06 Å, and opposed in half of the Co1–Co2 pairs at 3.27 Å and in half at 4.19 Å. An element's sites are numbered as they come in the structure. The real crystal's pattern can be another.", "It is an altermagnet, of d-wave type. No translation or inversion takes one spin's atoms to the other's, but a glide reflection does. So the two spins' bands are split, with a sign that changes across two surfaces through Γ. Of the orders that were searched, the best that isn't an altermagnet lies within 0.5 meV per Co of it, which is too close to rank. An order that alternates from cell to cell is no altermagnet. For each of the 5 distinct ways to double the cell, the one that is most like this order was also run, with no atom moved from this order's own relaxed structure. The lowest of those, which alternates across the (1 1 −1) planes, lies within 0.5 meV per Co of it, which is too close to rank. The energy that is given for the best other order counts the lowest of the doubled cells too.", "The splittings leave out spin–orbit coupling, and are between each band and the same band of the other spin at its k-point. A mean splitting is over a mesh of 251 k-points that is skewed to keep off the planes where symmetry allows no splitting. The largest splitting found in the top 1 eV of the filled states is 0.12 eV, between −0.96 and −0.84 eV from the valence top, at the zone-boundary point k = (0.5, 0.5, 0). Bands are paired in order of energy, which understates a splitting where they cross. Here k is in the reciprocal axes of the conventional cell.", "The remaining notes are on the crystal's structure and ground state.", "The magnetic order is undecided, since the lowest states are too close to rank with confidence."]}, "run_times": {"this_property": ["r²SCAN+U single point with band energies (42 atoms, 90 k-points, bands at 125 k-points, spin-polarised): 4.5 min on 16 vCPUs (AMD EPYC).", "r²SCAN+U single point, 6 runs (spin-polarised): from 2.6 min to 5.0 min (both of those: 84 atoms, 48 k-points) on 16 vCPUs (AMD EPYC), summing to 23 min.", "Together these used 7.3 vCPU-hours."]}}